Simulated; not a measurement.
{"formula": "ZrCrSi", "space_group": "I4/mmm", "property": "Bader charges", "method": {"name": "r²SCAN, with Bader's analysis of the density", "program": "our DFT code", "known_error": "In our tests on over 100 crystals, our DFT code's and VASP's mean charges of an element differed by 0.01 e in the median, and by about 0.3 e at most, in perchlorates, where our DFT code's match a calculation with all the electrons."}, "notes": ["A Bader charge is not an oxidation state: in a salt it's usually smaller, and in an alloy it also counts how the atoms share the space.", "Our own script averages the atoms' charges, and gives any maximum of the density on a bond between two like atoms of a non-metal or metalloid to those atoms.", "Electrons between the atoms, as in an electride, count as an atom's unless the density has a maximum there.", "The remaining notes are on the crystal's structure and ground state.", "r²SCAN puts the magnetic metals Cr, Fe and Co too low in energy beside many of their compounds, so one that has been made can seem unstable, most of all where that element is among its competing phases.", "r²SCAN can give a metal moments that are too large, or that the real one lacks, and can choose the wrong order.", "r²SCAN's large moments on Cr made several metals' volumes over 5% too large in our tests."], "caution": "The crystal's structure or ground state is in some doubt; see the notes after the results.", "values": {"mean_charges_e": {"Zr": 1.37, "Cr": 0.34, "Si": -1.7}, "mean_basin_volumes_Å3": {"Zr": 15.2, "Cr": 12.9, "Si": 21.5}}, "structure": {"cell": {"a": 3.746, "c": 14.154}, "sites": [["Zr", "4e", 0, 0, 0.1765], ["Cr", "4c", 0, 0.5, 0], ["Si", "4e", 0, 0, 0.375]], "relaxed_in": "r²SCAN", "starting_structure": "a calculated one from the Alexandria database"}, "ground_state": {"method": "r²SCAN", "program": "our DFT code", "energy_above_hull_meV_per_atom": 15, "magnetic_order": "antiferromagnetic"}, "notes_on_the_results": {"notes": ["The remaining notes are on the crystal's structure and ground state.", "The crystal lies 15 meV per atom above another structure of this formula, one built by analogy with a form of ZrVSi, in space group P4/nmm."]}, "run_times": {"this_property": ["Our DFT code, r²SCAN single point with Bader charges (6 atoms, 1,125 k-points, spin-polarised): 17 s on 16 vCPUs (AMD EPYC)."]}}